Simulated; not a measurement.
{"formula": "K6TcP4", "space_group": "P6_3mc", "property": "relaxed structure and formation energy", "method": {"name": "r²SCAN+rVV10", "program": "dft"}, "notes": ["A learned potential took the relaxation's first steps, and DFT finished it. No distortion of lower symmetry was looked for, except any that an order of spins or orbitals brings, so the crystal may be unstable against one.", "The hull is built from a list of measured and predicted phases of these elements, in the same method. Most of those were relaxed by a learned potential and then loosely by DFT, which in a few left the potential's cell as it was.", "In our tests the cohesive energies of 22 transition metals missed by 0.4 eV per atom on average, and a compound carries its elements' errors in proportion.", "The density takes Tc's mass number as 98.", "The states at the Fermi level are averaged over about 0.1 eV.", "A label such as K1 counts that element's sites, in the structure's order.", "The formation energy is relative to bcc K, hcp Tc and black P (measured enthalpies usually start from red P or else from white P, which lies higher).", "Our list of phases has no other structure of this formula, so none was compared.", "Technetium has no stable isotope, so this crystal is radioactive.", "r²SCAN+rVV10 can give a metal moments that are too large, or that the real one lacks, and can choose the wrong order."], "values": {"formation_energy_eV_per_atom": -0.485, "energy_above_hull_meV_per_atom": 0, "cohesive_energy_eV_per_atom": 2.88, "band_gap_eV": 0.0, "states_at_fermi_level_per_eV_per_atom": 0.46, "unenhanced_sommerfeld_coefficient_mJ_per_K2_per_mol_of_atoms": 1.07, "density_g_per_cm3": 2.24, "volume_Å3_per_atom": 30.69, "magnetic_order": "ferromagnetic", "kind_of_order_is_decided_in_this_method": true, "net_moment_μB_per_formula_unit": 1.0, "dimensions_of_bonding": 3, "is_polar": true, "nearest_neighbours_Å": {"Tc–P": 2.27, "K–P": 3.22}, "neighbours": {"K1": "4 P (1 at 3.22, 1 at 3.27 and 2 at 3.32 Å) [KP₄, with angles of 69, 102, 109 and 140°]", "K2": "6 P at 3.25 to 3.70 Å, 1 Tc at 3.53 Å and 2 K at 3.65 Å", "Tc": "4 P (1 at 2.27 and 3 at 2.28 Å) [TcP₄ tetrahedron]", "P1": "1 Tc at 2.27 Å and 9 K (3 at 3.27, 3 at 3.42 and 3 at 3.70 Å)", "P2": "1 Tc at 2.28 Å and 7 K at 3.22 to 3.39 Å"}, "lowest_mixture_of_other_formulas": [{"formula": "K5P4", "space_group": "C2/m", "share_of_atoms": 0.468, "formation_energy_eV_per_atom": -0.547, "structure_is_by_analogy": true}, {"formula": "K3P", "space_group": "P6_3/mmc", "share_of_atoms": 0.381, "formation_energy_eV_per_atom": -0.36, "structure_is_from": "the Materials Project"}, {"formula": "Tc3P2", "space_group": "Pnma", "share_of_atoms": 0.151, "formation_energy_eV_per_atom": -0.574, "structure_is_from": "OQMD"}], "energy_above_that_mixture_meV_per_atom": -5}, "structure": {"cell": {"a": 9.973, "c": 7.84}, "sites": [["K", "6c", 0.1442, 0.8558, 0], ["K", "6c", 0.4685, 0.5315, 0.315], ["Tc", "2b", "1/3", "2/3", 0.7064], ["P", "2b", "1/3", "2/3", 0.9959], ["P", "6c", 0.2084, 0.7916, 0.614]], "relaxed_in": "r²SCAN+rVV10", "before_relaxation": {"source": "a calculated one from the Alexandria database", "space_group": "P6_3mc", "cell": {"a": 10.097, "c": 7.936}, "sites": [["K", "6c", 0.1427, 0.8573, 0], ["K", "6c", 0.468, 0.532, 0.3193], ["Tc", "2b", "1/3", "2/3", 0.7111], ["P", "2b", "1/3", "2/3", 0.9989], ["P", "6c", 0.2095, 0.7905, 0.6183]]}}, "notes_on_the_results": {"notes": ["The relaxed crystal is itself among the listed phases, one from Alexandria.", "Its Fermi level lies about 0.3 eV above a gap of about 0.5 eV, with 2 electrons between them for every 22 atoms."], "on_the_method": {"known_error": "On compounds with a large volume per atom in our tests, it missed measured formation enthalpies by 0.06 eV per atom and volumes by 1.7% on average. Its competing phases and elements may have used any of our builds. Put on one zero, their energies agreed within 0.13 meV per atom in nine of ten, but about one magnetic run in fifty ended in another state."}}, "run_times": {"relaxation_and_ground_state": ["The learned potential PET-MAD, first guess at the structure, which DFT may not use (22 atoms): 18 s on 4 vCPUs (AMD EPYC).", "r²SCAN+rVV10 single point, 10 runs: from 10 s (22 atoms, 80 k-points, light settings) to 81 s (44 atoms, 40 k-points, spin-polarised, light settings) on 16 vCPUs, summing to 6.5 min.", "r²SCAN+rVV10 relaxation (22 atoms, 80 k-points, spin-polarised, 5 steps): 73 s on 16 vCPUs (Intel Xeon).", "r²SCAN+rVV10 single point with band energies, 3 runs (22 atoms, 175 k-points, spin-polarised): from 39 s (bands at 24 k-points) to 59 s (bands at 64 k-points) on 16 vCPUs (AMD EPYC), summing to 2.4 min.", "Together these used 2.7 vCPU-hours."]}}